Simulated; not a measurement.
{"formula": "NaSr2PuO6", "space_group": "P2_1/c", "property": "orbital make-up of the electronic states", "method": {"name": "r²SCAN+U (U = 1 eV on Pu), with Löwdin's projections of the states", "program": "dft", "known_error": "We haven't tested it with a U on an f shell, and without a U another choice of orbitals often changes a share by 10 to 60% of itself, and typically moves a centre by 0.1 eV, or by 0.3 for an early metal's d and 0.7 for a metal's p."}, "notes": ["The DFT code projects the states on free atoms' orbitals, made orthogonal by Löwdin's method, and our own script averages over energy, so counts and shares are approximate.", "A shell's centre is the mean energy of the middle 80% of its filled states, over all its element's atoms, and its marks are the means around their 10% and 90% points. Its count includes its share of the bonds, so a formally empty shell has one too.", "What a shell has below the lowest energy that is counted, as in the 2s bands of N, O and F, is left out, so its count can be short.", "Energies are from the valence-band top, and states are counted down to −12 eV. A shell may have gaps between its marks, so its centre is a mean and needn't be a level. Weight in a distant band can pull a mark far out, and the centre too.", "The U lowers the filled states of the shell that it acts on and raises the empty ones, so these figures depend on its size.", "In reality the 5f states of Pu are much changed by spin–orbit coupling and by correlation, which are left out, so their figures are only a rough guide.", "The shares of the highest filled and the lowest empty state are means over any states that are degenerate with them. Those within 0.3 eV can differ, since a flatter band nearby can outweigh that state.", "The rest of the states lies in shells that aren't named, such as most elements' outer s, or in no orbital, as between the atoms. Most metals' empty p shells aren't projected on, so their neighbours' counts and shares take in part of that weight.", "The empty d shell of Sr is projected on for the shares, and not for the counts.", "The d shells of Sr and Pu are wide enough to take in part of the neighbours' states, so their weight in the filled states can be too high.", "The remaining notes are on the crystal's structure and ground state.", "With spin–orbit coupling a gap in r²SCAN+U is usually too narrow, so it needn't be nearer the real one than the gap without.", "r²SCAN+U can choose the wrong magnetic order, or give one to a crystal that really has none."], "caution": "The crystal's structure or ground state is in some doubt; see the notes after the results.", "values": {"filled_shells": {"Pu 6d": {"electrons_per_atom": 1.7, "centre_eV": -3.04, "lower_mark_eV": -3.4, "upper_mark_eV": -2.6}, "Pu 5f": {"electrons_per_atom": 4.7, "centre_eV": -1.72, "lower_mark_eV": -2.6, "upper_mark_eV": -0.6}, "O 2p": {"electrons_per_atom": 4.8, "centre_eV": -1.75, "lower_mark_eV": -3.2, "upper_mark_eV": -0.3}}, "shares_within_0.3_eV_of_the_valence_band_top_percent": {"O 2p": 82, "Pu 5f": 9, "Sr 4d": 2, "the rest": 8}, "shares_within_0.3_eV_of_the_conduction_band_bottom_percent": {"Pu 5f": 78, "O 2p": 18, "Sr 4d": 2, "the rest": 2}, "shares_of_the_highest_filled_state_percent": {"O 2p": 80, "Pu 5f": 10, "Sr 4d": 2, "the rest": 8}, "shares_of_the_lowest_empty_state_percent": {"Pu 5f": 80, "O 2p": 14, "Sr 4d": 4, "the rest": 2}, "other_spins_edge_below_the_valence_band_top_eV": 0.13, "other_spins_edge_above_the_conduction_band_bottom_eV": 0.21, "top_and_bottom_have_opposite_spins": true}, "structure": {"cell": {"a": 5.858, "b": 6.051, "c": 10.086, "beta": 124.8}, "sites": [["Na", "2a", 0, 0, 0], ["Sr", "4e", 0.2324, 0.0533, 0.7463], ["Pu", "2d", 0.5, 0, 0.5], ["O", "4e", 0.1792, 0.1818, 0.4561], ["O", "4e", 0.2626, 0.7283, 0.4401], ["O", "4e", 0.3712, 0.0411, 0.2713]], "relaxed_in": "r²SCAN+U (U = 1 eV on Pu)", "starting_structure": "a calculated one from the Alexandria database"}, "ground_state": {"method": "r²SCAN+U", "program": "dft", "energy_above_hull_meV_per_atom": 0, "magnetic_order": "ferromagnetic", "kind_of_order_is_decided_in_this_method": false}, "notes_on_the_results": {"notes": ["The remaining notes are on the crystal's structure and ground state.", "The ground state's moments on plutonium are the spins alone, without the orbital moments that spin–orbit coupling brings. The real moments on plutonium, and their order, may be quite different, or they may vanish.", "The magnetic order is undecided, since the lowest states are too close to rank with confidence.", "The gap depends on the order: in r²SCAN+U and on the same k-points, another state, with opposed spins and no net moment, has a gap that is 0.09 eV wider.", "The electrons with a U may settle in several states, and this is the lowest that a search found in this cell."]}, "run_times": {"this_property": ["r²SCAN+U single point with density of states, 2 runs (20 atoms, 60 k-points, 630-point k-mesh for the density of states, spin-polarised): 2.1 to 4.6 min each on 16 vCPUs (Intel Xeon).", "Of these, the runs added for the analysis of the shells (methods run: r²SCAN+U) used 74 vCPU-minutes.", "Of these, the runs added for the analysis of the band edges (methods run: r²SCAN+U) used 33 vCPU-minutes.", "A calculation may also rest on runs that weren't added for it."]}}